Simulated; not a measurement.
{"material": "amorphous SiO₂/largely crystalline HfO₂ with an oxide layer of 50% Al and 50% Na", "family": "dipole layers between amorphous silica and largely crystalline hafnia", "design": {"dopant": "Na", "codopant": "Al", "share": 50}, "added_cations_1e14_per_cm2": {"Al": 3.63, "Na": 3.63}, "method": "Learned potentials made this structure. NEP89 quenched the two films, and PET-MAD relaxed them, and then, with every mass set to 25 u, melted the middle of the stack at 5000 K, held it at 3200 K for 4.5 ps, cooled it to 1400 K in 9 ps and then to 100 K, and relaxed it. r²SCAN at 500 eV (PAW, Γ point, dipole correction) then relaxed it for up to 12 steps, towards 0.12 eV/Å. Atoms tagged 0 stayed where the potentials put them, and those tagged 2 moved as one body. The undoped stacks' and crystalline oxides' values were calculated beforehand in the DFT code, with the same PAW files. A threshold shift is the vacuum step of a blank, which is the same stack with a layer of HfO₂, less this stack's.", "check_against_measurements": "This method missed its check: for six elements, differences between mean shifts were 0.32 V off, where 0.25 was allowed and predicting no change gives 0.44. That supports a large change's direction, and not its size. The other quantities are unchecked. Measured with Al alone, in other stacks: +40 mV for each 10¹⁴/cm² (Suarez-Segovia et al., IEEE Electron Device Letters), and +0.12 V for 0.56 nm of its oxide (Zheng et al., IEEE Transactions on Electron Devices, 2022). No measured shift was compared for Na.", "limits": "There is no silicon channel, gate metal or fixed charge, and the layer was put at the interface by hand. The potentials have no explicit long-range electrostatics. PET-MAD's energies favour large dipoles more than r²SCAN's do, so it probably exaggerates differences between layers. The slab's free faces can set its gap. The melt's height is fixed by an assumed volume for each oxide, which the added thickness mostly repeats.", "note": "This is one small glass. Its step scatters from glass to glass by 0.6 to 1.2 V, depending on the layer, so only the mean of many is a prediction. A state's shares are as the DFT code divides it among the atoms, and another division would give other shares.", "zero_of_the_shifts": "The blank only adds HfO₂ to HfO₂, which should shift nothing, yet its vacuum step lies 0.26 ± 0.05 V from that of the stack with no layer, for an unknown cause. So the zero of these shifts is unsure by about that much, and those from the blank were mostly more negative than the measured ones.", "threshold_shift_of_all_cells_V": {"mean": -0.811, "standard_error": 0.077, "cells": 125, "mean_from_the_stack_with_no_layer": -0.545}, "r2SCAN": {"vacuum_step_hafnia_less_silica_eV": -0.327, "slab_gap_eV": 4.123, "highest_filled_state_shares": {"Si": 0.0, "O": 0.96, "Hf": 0.04, "Al": 0.0, "Na": 0.0}, "lowest_empty_state_shares": {"Si": 0.28, "O": 0.64, "Hf": 0.0, "Al": 0.0, "Na": 0.07}, "threshold_shift_V": -1.695, "largest_force_left_eV_per_angstrom": 0.065, "dopants": {"Al": {"effective_coordination_number": 3.95, "oxygen_bond_angstrom": 1.759, "share_of_its_oxygens_on_Si": 0.57, "share_of_its_oxygens_on_Hf": 0.36}, "Na": {"effective_coordination_number": 4.54, "oxygen_bond_angstrom": 2.399, "share_of_its_oxygens_on_Si": 0.85, "share_of_its_oxygens_on_Hf": 0.25}}, "Si_O_Si_bridges": 42, "oxygens_on_one_Si": 12, "O_O_bonds": 0}, "structure_from_the_learned_potentials": {"cell_angstrom": [10.5, 10.5, 28.0], "elements": "Si O Si O Si O Si Si O O O Si O Si O O O Si O O O O Si O Si O O O O Si O O O O O O Si Si Si Si Si O O O O O Si O O O O O O O O O Si O O O Si Si O O O Si O Si O O Si Si O O Hf Hf O O Hf O Hf O O O O Hf Hf O Hf O Hf O O Hf O O O O O Hf O Hf O O O O Hf O O O O Hf O O Hf O O Hf Hf O O Hf O Hf Hf O Hf O O O Hf O O O Hf O O O O O O Hf Hf O O O Al O Na Al O Na O O Al Al Na Na O O", "tags": "0101000011111101111111011001100100101110100001111000001000010100110100101212211221211221122211122111212111112212111122111222121212212212221212221111111111111111", "positions_angstrom": [[3.743, 9.258, 7.161], [3.338, 0.521, 11.13], [0.996, 9.025, 6.32], [5.316, 2.936, 10.946], [5.669, 6.847, 7.327], [3.729, 0.395, 7.374], [1.188, 6.043, 6.0], [9.689, 3.949, 5.769], [7.577, 10.158, 14.539], [3.853, 4.874, 9.84], [0.051, 3.798, 12.607], [8.732, 1.184, 9.293], [1.892, 6.949, 9.787], [2.582, 1.785, 11.962], [6.398, 7.084, 8.752], [0.272, 4.687, 15.259], [3.582, 2.64, 12.859], [9.876, 4.62, 13.925], [0.233, 4.559, 9.837], [9.08, 10.214, 9.942], [7.632, 5.895, 10.998], [1.734, 2.725, 10.94], [3.985, 4.706, 6.122], [7.187, 9.831, 11.614], [5.206, 2.601, 12.559], [5.349, 4.508, 5.196], [6.988, 3.467, 7.029], [8.973, 2.289, 10.354], [5.13, 8.892, 13.146], [10.188, 5.199, 8.434], [9.614, 4.097, 7.396], [9.546, 10.262, 12.693], [8.946, 6.193, 8.719], [3.477, 3.138, 6.36], [2.011, 5.244, 11.66], [4.702, 2.614, 8.442], [6.98, 3.519, 14.784], [3.975, 7.849, 12.823], [5.097, 3.816, 9.576], [4.295, 1.884, 7.057], [0.897, 4.128, 11.256], [2.595, 9.152, 6.012], [4.532, 5.652, 7.372], [8.241, 4.316, 5.063], [0.747, 9.041, 7.93], [1.535, 0.694, 12.614], [2.992, 6.031, 10.624], [9.15, 8.028, 11.482], [4.012, 7.027, 11.396], [8.18, 1.117, 6.025], [0.695, 7.567, 5.653], [9.844, 1.242, 8.034], [0.072, 10.287, 5.831], [0.232, 5.026, 5.182], [1.423, 9.458, 10.405], [2.716, 5.594, 5.596], [6.854, 4.629, 5.878], [5.634, 1.477, 6.245], [7.288, 1.22, 8.436], [8.467, 3.807, 14.183], [9.772, 1.103, 6.383], [8.774, 9.565, 11.435], [5.046, 8.304, 6.824], [3.22, 8.6, 8.554], [6.463, 4.586, 9.201], [7.414, 5.941, 9.446], [6.85, 6.189, 6.388], [1.727, 8.436, 9.158], [0.929, 5.877, 7.611], [10.278, 2.436, 5.585], [2.189, 9.945, 11.764], [7.044, 1.832, 6.94], [9.369, 8.575, 19.075], [2.913, 3.145, 20.924], [5.234, 8.556, 17.533], [1.664, 6.637, 22.51], [5.767, 4.892, 22.934], [6.276, 8.029, 15.942], [2.653, 10.007, 18.725], [0.518, 4.888, 22.937], [1.665, 3.14, 22.51], [0.884, 10.399, 17.726], [8.162, 3.139, 20.924], [6.296, 2.819, 18.216], [9.432, 4.929, 19.279], [9.576, 8.387, 21.406], [6.914, 3.14, 22.511], [7.058, 6.805, 13.472], [2.754, 3.184, 18.726], [0.52, 8.388, 22.931], [4.327, 8.392, 21.406], [5.441, 10.141, 21.121], [3.736, 3.481, 17.079], [0.196, 4.861, 17.326], [3.496, 1.34, 19.209], [0.519, 1.39, 22.933], [8.161, 6.643, 20.924], [10.09, 1.15, 15.106], [1.582, 8.228, 18.908], [5.784, 6.578, 14.824], [2.96, 4.893, 22.882], [8.197, 6.698, 18.842], [0.19, 6.636, 21.121], [6.855, 8.248, 18.842], [4.094, 8.376, 19.313], [8.682, 0.043, 16.999], [7.91, 10.057, 18.803], [1.462, 6.679, 16.938], [0.192, 3.14, 21.12], [2.911, 10.139, 20.923], [10.334, 8.815, 15.394], [9.577, 4.888, 21.407], [1.62, 4.988, 18.821], [6.885, 2.118, 15.525], [10.24, 1.457, 17.007], [1.101, 2.839, 17.63], [8.211, 1.393, 22.882], [1.663, 10.138, 22.508], [0.217, 8.285, 17.288], [4.133, 4.826, 19.301], [9.163, 3.321, 17.161], [9.577, 1.39, 21.406], [5.769, 1.39, 22.936], [6.913, 6.641, 22.509], [8.053, 3.314, 18.819], [2.961, 8.39, 22.881], [5.317, 4.482, 17.606], [2.961, 1.392, 22.876], [9.422, 6.606, 17.265], [8.208, 4.891, 22.879], [4.327, 4.891, 21.407], [6.959, 5.218, 18.628], [8.212, 8.39, 22.882], [8.161, 10.141, 20.925], [2.819, 6.618, 18.633], [5.44, 3.14, 21.122], [2.912, 6.64, 20.924], [5.77, 8.393, 22.933], [3.921, 6.798, 14.041], [0.188, 10.139, 21.12], [6.294, 10.395, 17.507], [4.329, 1.39, 21.405], [6.915, 10.14, 22.511], [5.44, 6.642, 21.119], [3.594, 9.557, 17.08], [5.966, 3.669, 13.489], [6.422, 10.057, 13.154], [6.378, 4.76, 15.724], [1.196, 6.961, 14.462], [9.51, 10.096, 14.469], [5.749, 1.143, 12.84], [5.692, 0.538, 10.298], [4.478, 6.524, 17.3], [2.559, 8.708, 12.701], [7.186, 0.492, 16.072], [8.371, 6.728, 12.322], [9.145, 2.01, 12.576], [0.923, 1.104, 9.548], [9.004, 1.406, 19.193], [9.673, 6.078, 13.314]]}, "structure_after_r2SCAN": {"cell_angstrom": [10.5, 10.5, 28.0], "elements": "Si O Si O Si O Si Si O O O Si O Si O O O Si O O O O Si O Si O O O O Si O O O O O O Si Si Si Si Si O O O O O Si O O O O O O O O O Si O O O Si Si O O O Si O Si O O Si Si O O Hf Hf O O Hf O Hf O O O O Hf Hf O Hf O Hf O O Hf O O O O O Hf O Hf O O O O Hf O O O O Hf O O Hf O O Hf Hf O O Hf O Hf Hf O Hf O O O Hf O O O Hf O O O O O O Hf Hf O O O Al O Na Al O Na O O Al Al Na Na O O", "tags": "0101000011111101111111011001100100101110100001111000001000010100110100101212211221211221122211122111212111112212111122111222121212212212221212221111111111111111", "positions_angstrom": [[3.743, 9.258, 7.161], [3.27, 0.549, 11.132], [0.996, 9.025, 6.32], [5.199, 2.992, 10.896], [5.669, 6.847, 7.327], [3.729, 0.395, 7.374], [1.188, 6.043, 6.0], [9.689, 3.949, 5.769], [7.457, 10.295, 14.342], [3.794, 4.909, 9.751], [0.016, 3.851, 12.574], [8.731, 1.202, 9.273], [1.828, 6.975, 9.764], [2.53, 1.797, 11.993], [6.398, 7.084, 8.752], [0.155, 4.84, 15.166], [3.539, 2.636, 12.889], [9.817, 4.75, 13.813], [0.243, 4.546, 9.814], [9.059, 10.219, 9.834], [7.632, 5.864, 10.988], [1.714, 2.744, 10.955], [3.985, 4.706, 6.122], [7.109, 9.798, 11.442], [5.142, 2.665, 12.499], [5.349, 4.508, 5.196], [6.988, 3.467, 7.029], [8.97, 2.312, 10.329], [5.004, 8.998, 12.997], [10.188, 5.199, 8.434], [9.614, 4.097, 7.396], [9.446, 10.35, 12.535], [8.946, 6.193, 8.719], [3.477, 3.138, 6.36], [2.014, 5.267, 11.624], [4.702, 2.614, 8.442], [6.881, 3.731, 14.643], [3.898, 7.9, 12.693], [5.052, 3.861, 9.535], [4.295, 1.884, 7.057], [0.892, 4.154, 11.247], [2.595, 9.152, 6.012], [4.532, 5.652, 7.372], [8.241, 4.316, 5.063], [0.747, 9.041, 7.93], [1.478, 0.707, 12.638], [2.953, 6.059, 10.559], [9.153, 8.07, 11.301], [3.981, 7.091, 11.267], [8.18, 1.117, 6.025], [0.695, 7.567, 5.653], [9.844, 1.242, 8.034], [0.072, 10.287, 5.831], [0.232, 5.026, 5.182], [1.378, 9.522, 10.358], [2.716, 5.594, 5.596], [6.854, 4.629, 5.878], [5.634, 1.477, 6.245], [7.288, 1.22, 8.436], [8.348, 4.046, 14.014], [9.772, 1.103, 6.383], [8.713, 9.59, 11.301], [5.046, 8.304, 6.824], [3.22, 8.6, 8.554], [6.437, 4.599, 9.178], [7.41, 5.939, 9.438], [6.85, 6.189, 6.388], [1.712, 8.466, 9.156], [0.929, 5.877, 7.611], [10.278, 2.436, 5.585], [2.105, 9.98, 11.743], [7.044, 1.832, 6.94], [9.031, 8.888, 18.862], [2.534, 3.492, 20.66], [4.924, 8.852, 17.282], [1.285, 6.984, 22.246], [5.388, 5.239, 22.67], [6.141, 8.275, 15.807], [2.366, 10.36, 18.444], [0.139, 5.235, 22.673], [1.286, 3.486, 22.246], [0.592, 10.751, 17.496], [7.784, 3.486, 20.66], [5.923, 3.157, 17.964], [9.072, 5.262, 19.023], [9.197, 8.734, 21.142], [6.536, 3.487, 22.247], [7.1, 7.09, 13.346], [2.429, 3.506, 18.477], [0.141, 8.735, 22.666], [3.948, 8.738, 21.142], [5.063, 10.488, 20.857], [3.377, 3.819, 16.805], [-0.127, 5.181, 17.176], [3.205, 1.68, 18.961], [0.141, 1.737, 22.669], [7.782, 6.99, 20.66], [9.815, 1.412, 14.894], [1.277, 8.586, 18.66], [5.786, 6.818, 14.653], [2.582, 5.24, 22.618], [7.839, 7.029, 18.583], [-0.189, 6.983, 20.857], [6.507, 8.578, 18.635], [3.769, 8.726, 19.04], [8.465, 0.204, 16.781], [7.577, 10.36, 18.569], [1.144, 6.991, 16.747], [-0.187, 3.487, 20.856], [2.532, 10.486, 20.658], [10.212, 9.057, 15.175], [9.198, 5.235, 21.143], [1.294, 5.313, 18.627], [6.787, 2.312, 15.338], [9.901, 1.775, 16.81], [0.735, 3.137, 17.492], [7.833, 1.74, 22.618], [1.284, 10.485, 22.243], [-0.102, 8.618, 17.106], [3.802, 5.155, 19.031], [8.818, 3.65, 16.913], [9.198, 1.737, 21.142], [5.39, 1.737, 22.672], [6.534, 6.988, 22.245], [7.684, 3.65, 18.555], [2.583, 8.737, 22.617], [4.964, 4.804, 17.34], [2.582, 1.738, 22.611], [9.102, 6.938, 17.028], [7.83, 5.238, 22.615], [3.948, 5.238, 21.143], [6.613, 5.556, 18.339], [7.833, 8.737, 22.618], [7.782, 10.488, 20.661], [2.492, 6.949, 18.386], [5.062, 3.487, 20.858], [2.533, 6.987, 20.66], [5.391, 8.74, 22.669], [3.913, 6.838, 13.889], [-0.191, 10.486, 20.856], [6.024, 10.685, 17.225], [3.95, 1.737, 21.141], [6.536, 10.487, 22.247], [5.062, 6.989, 20.855], [3.323, 9.907, 16.801], [5.878, 3.805, 13.34], [6.347, 10.103, 12.967], [6.241, 4.984, 15.537], [1.041, 7.213, 14.371], [9.357, 10.303, 14.3], [5.746, 1.218, 12.682], [5.636, 0.645, 10.225], [4.167, 6.861, 17.056], [2.444, 8.691, 12.621], [6.994, 0.662, 15.82], [8.387, 6.824, 12.21], [9.013, 2.125, 12.543], [0.988, 1.205, 9.472], [8.644, 1.739, 18.895], [9.711, 6.199, 13.158]]}, "run_times": ["melt and quench of 2 cells with the learned potential PET-MAD, 64 runs (160 atoms): 2,497 to 6,176 s each on 4 vCPUs (AMD EPYC, Intel Xeon).", "r²SCAN relaxation, 125 runs (160 atoms): 102 to 936 s each on 16 vCPUs (AMD EPYC, Intel Xeon).", "HSE06 single point, 4 runs (160 atoms): 386 to 855 s each on 16 vCPUs (AMD EPYC, Intel Xeon)."]}